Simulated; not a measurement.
{"formula": "Hf2ZrCo2Si3", "space_group": "Cmcm", "property": "Bader charges", "method": {"name": "r²SCAN, with Bader's analysis of the density", "program": "our DFT code", "known_error": "In our tests on over 100 crystals, our DFT code's and VASP's mean charges of an element differed by 0.01 e in the median, and by about 0.3 e at most, in perchlorates, where our DFT code's match a calculation with all the electrons."}, "notes": ["Sites are numbered by element in the order of the structure's list, and are given only where an element's atoms differ by 0.05 e or more.", "A Bader charge is not an oxidation state: in a salt it's usually smaller, and in an alloy it also counts how the atoms share the space.", "Our own script averages the atoms' charges, and gives any maximum of the density on a bond between two like atoms of a non-metal or metalloid to those atoms.", "Electrons between the atoms, as in an electride, count as an atom's unless the density has a maximum there.", "The values leave out spin–orbit coupling.", "The remaining notes are on the crystal's structure and ground state.", "r²SCAN puts the magnetic metals Cr, Fe and Co too low in energy beside many of their compounds, so one that has been made can seem unstable, most of all where that element is among its competing phases.", "r²SCAN can give a metal moments that are too large, or that the real one lacks, and can choose the wrong order."], "values": {"mean_charges_e": {"Hf": 1.5, "Zr": 1.42, "Co": -0.78, "Si": -0.95}, "charges_of_unlike_sites_e": {"Si1": -1.5, "Si2": -0.68}, "mean_basin_volumes_Å3": {"Hf": 14.1, "Zr": 14.6, "Co": 13.9, "Si": 17.0}}, "structure": {"cell": {"a": 3.823, "b": 9.909, "c": 12.83}, "sites": [["Hf", "8f", 0, 0.0771, 0.1156], ["Zr", "4c", 0, 0.3665, 0.25], ["Co", "8f", 0, 0.2207, 0.5795], ["Si", "4c", 0, 0.666, 0.25], ["Si", "8f", 0, 0.3895, 0.0423]], "relaxed_in": "r²SCAN", "starting_structure": "a calculated one, made by putting other elements into a structure from the Materials Project or the Crystallography Open Database and relaxing it with the learned potential PET-OMat"}, "ground_state": {"method": "r²SCAN", "program": "our DFT code", "energy_above_hull_meV_per_atom": 19, "magnetic_order": "ferromagnetic"}, "run_times": {"this_property": ["Our DFT code, r²SCAN single point with Bader charges (16 atoms, 480 k-points, spin-polarised): 1.7 min on 16 vCPUs (AMD EPYC)."]}}